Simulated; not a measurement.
{"step": "Cu(cod)* → Cu* + cod*", "abbreviations": {"cod": "1,5-cyclooctadiene, C8H12"}, "face": "Cu(111)", "about": "Part of a network of reactions for the thermal atomic layer deposition of Cu on itself. The slab was cut from the crystal at rev-vdW-DF2's lattice (a = 3.608 Å), and is 6.2 Å thick, with its lowest 50% of atoms held. In rev-vdW-DF2's tests of this slab with Cl, CO and an adatom, a finer k-mesh than the energies' moved an energy of adsorption by up to 0.02 eV (1.4%), a wider cell (where the site was the same) by 0.03 eV (2.2%), and more held layers by 0.04 eV (3.0%), where the percentages are of those energies' mean size.", "method": "Plane-wave PAW DFT in our DFT code. rev-vdW-DF2 made the structures and vibrations, from starts that learned potentials proposed, and r²SCAN+rVV10, optB88-vdW and RPBE are single points on those structures. optB88-vdW is close kin to rev-vdW-DF2, so their agreement shows little, and RPBE has no dispersion, so it binds large fragments too weakly. A star marks what is adsorbed. Each fragment is alone in its cell on a clean face, where a film that grows is crowded and rough. Energies are electronic, with no zero-point energy unless they say so. The slab is Cu64, with its lowest 32 atoms held, in a cell of 0.90 nm² by 25 Å, with a dipole correction. Its k-mesh is 2×2 shifted for structures and 4×4 shifted for energies, which are extrapolated from a Gaussian smearing of 0.2 eV. Each energy had a search for lower electronic states. rev-vdW-DF2's also tested for a magnet, and the other methods have spin only where it found one. Wavenumbers are with the slab held still, so by the reduced mass the stretch of a bond to one of its atoms is too low, by up to about half where that atom is much the lighter. Reactants and products are each at their lowest found, and apart, from runs that aren't among those timed here. Atoms count as bonded within 1.22 times the sum of their covalent radii plus 0.1 Å, and hollows of different stacking aren't told apart.", "search": "The learned potential PET-MAD began 32 scans, and refined the lowest, which it also tried at 24 other places. Another learned potential climbed from 32 copies of the lowest tops. DFT tried 4 of the lowest paths, and a lower one may exist. Moves between sites and conformers are taken to be faster than the step. One calculator jumped between all these structures, which is the likely cause of any warning on its trajectory's energy.", "known_errors": ["Against 15 barriers of small molecules on Ru, Rh, Ir and NiAl, derived from measurements (three are those of functionals that match molecular beams, one of them RPBE), the mean absolute error was 0.41 eV (46% of the mean size) in rev-vdW-DF2, 0.50 (55%) in r²SCAN+rVV10, 0.35 (39%) in optB88-vdW and 0.16 (18%) in RPBE. On average rev-vdW-DF2 put the 7 from the gas 0.56 eV (77%) too low, the 5 splittings on the surface 0.29 eV (31%) too low and the 3 recombinations 0.28 eV (22%) too high. In rev-vdW-DF2, 29 differences between them of over 0.2 eV (0.87 on average) were 58% off, and 86% had the right sign. So rev-vdW-DF2 missed our pass mark (0.2 eV and 25%, with differences under 50% off and 85% right in sign). RPBE met it. Trends between faces are barely tested. No measured case had a halogen, a precursor or a large ligand, or was on Mo or a silicide.", "In all 26 whole reactions that were checked against tabulated enthalpies (of metal halides, carbonyls and RuO₄), all four methods put the way from the gaseous precursor to the film too far uphill, by a mean 1.6 to 1.9 eV a molecule (47% to 57% of the mean size). Their spread doesn't show this error, and how it's shared among the steps is unknown.", "A random 162 steps were searched again on PET-MAD alone, about three times as hard and from another seed. In rev-vdW-DF2 its top was over 0.1 eV lower (about 14% of a typical barrier) in 24, and that much higher in 11. Only 10 of the lower ones were converged saddles that lead to the products, and those were at most 0.5 eV lower.", "As a test of the program alone, VASP made r²SCAN+rVV10 single points on the same structures for 1099 steps of smaller fragments without spin. Its barriers differed from our DFT code's by a mean 0.004 eV (0.6% of their mean size), and by at most 0.03."], "outcome": "The top is a saddle that was converged on DFT's forces, with a negative curvature along its mode. DFT relaxations from its two sides gave the structures before and after it. Those could stop at 0.05 eV/Å, so either may be a shelf and no true minimum.", "top_above_the_reactants_eV": {"rev-vdW-DF2": 0.9, "r²SCAN+rVV10": 1.04, "optB88-vdW": 0.8, "RPBE": 0.88, "range": "0.24 eV, 27% of their mean size (0.24 eV without RPBE)"}, "reaction_energy_eV": {"rev-vdW-DF2": 0.86, "r²SCAN+rVV10": 0.98, "optB88-vdW": 0.76, "RPBE": 0.91, "range": "0.22 eV, 25% of their mean size (0.22 eV without RPBE)", "signs": "agree"}, "rates": {"about": "By transition-state theory, at kT/h over the highest in free energy of the top and the two sides, with no tunnelling, diffusion or count of equivalent paths. Where two fragments meet, a constant is per site, and is to be multiplied by both coverages. The adsorbate's atoms vibrate harmonically on a rigid slab, with imaginary modes and those under 50 cm⁻¹ raised to that, which understates the entropy of what is loosely bound.", "°C": [200, 300, 400], "forward": {"rev-vdW-DF2_zero_point_change_to_the_top_eV": -0.06, "rev-vdW-DF2_prefactor_over_the_top_at_300_°C_per_s": "8.7e+12", "log10_rate_constant_per_s": {"rev-vdW-DF2": [3.9, 5.5, 6.7], "r²SCAN+rVV10": [2.4, 4.3, 5.6], "optB88-vdW": [5.0, 6.4, 7.4], "RPBE": [4.2, 5.7, 6.8], "range": [2.6, 2.1, 1.8], "range_without_RPBE": [2.6, 2.1, 1.8]}}, "backward": {"rev-vdW-DF2_zero_point_change_to_the_top_eV": -0.02, "rev-vdW-DF2_prefactor_over_the_top_at_300_°C_per_s": "1.5e+12", "log10_rate_constant_per_s": {"rev-vdW-DF2": [11.9, 12.0, 12.0], "r²SCAN+rVV10": [11.7, 11.8, 11.9], "optB88-vdW": [12.0, 12.1, 12.1], "RPBE": [12.7, 12.6, 12.6], "range": [1.0, 0.8, 0.7], "range_without_RPBE": [0.3, 0.3, 0.2]}}}, "in_rev-vdW-DF2": {"apart": {"Cu(cod)*": "Cu to 3 Cu", "Cu*": "Cu to 3 Cu", "cod*": "no bond to the slab"}, "along_the_path": {"before": {"eV_against_the_top_on_the_structures_mesh": -0.91, "parting_Cu1–C14_Å": 2.29, "bonded": "Cu to 3 Cu"}, "top": {"eV_against_the_top_on_the_structures_mesh": 0.0, "parting_Cu1–C14_Å": 3.76, "bonded": "Cu to 4 Cu"}, "after": {"eV_against_the_top_on_the_structures_mesh": -0.04, "parting_Cu1–C14_Å": 4.17, "bonded": "Cu to 3 Cu"}}, "at_the_top": {"bonds_to_the_slab_Å": {"Cu1–Cu(s)": [2.33, 2.33, 2.76, 2.78]}, "own_bonds_Å": {"C2–C4": 1.34, "C4–C6": 1.51, "C6–C9": 1.54, "C9–C12": 1.5, "C12–C14": 1.34, "C14–C16": 1.51, "C2–C19": 1.5, "C16–C19": 1.53}, "bader_charge_e": 0.01, "bader_charges_e": {"Cu1": 0.03, "C2": -0.05, "C4": -0.04, "C6": 0.06, "C9": 0.04, "C12": -0.05, "C14": -0.04, "C16": 0.06, "C19": 0.04}, "work_function_eV": {"clean": 5.02, "with_it": 4.05}, "d_band_centre_of_the_bonded_atoms_when_clean_eV": -2.44, "largest_move_of_a_slab_atom_Å": 0.11, "wavenumbers_cm-1": "38i 29 36 49 61 70 90 117 136 182 228 238 265 314 344 453 492 633 643 700 710 784 818 827 882 886 956 966 982 985 1001 1059 1076 1126 1163 1189 1221 1243 1255 1289 1298 1324 1340 1358 1378 1386 1392 1432 1469 1642 1656 2603 2795 2901 2913 2949 2952 2956 2960 2971 2986 3009 3027", "structure_Å": "Cu1 0.00 0.00 1.84; C2 3.49 -0.98 3.22; H3 3.77 -0.14 2.57; C4 4.32 -2.04 3.22; H5 5.20 -1.94 2.56; C6 4.25 -3.32 4.00; H7 3.99 -3.13 5.05; H8 5.26 -3.77 4.02; C9 3.30 -4.38 3.41; H10 3.38 -5.31 4.00; H11 3.69 -4.66 2.41; C12 1.85 -4.03 3.24; H13 1.31 -4.72 2.58; C14 1.13 -3.02 3.76; H15 0.08 -2.97 3.45; C16 1.57 -1.93 4.70; H17 2.25 -2.32 5.47; H18 0.69 -1.56 5.24; C19 2.23 -0.74 3.98; H20 2.39 0.09 4.70; H21 1.48 -0.32 3.25; Cu(s) -1.37 -0.01 -0.05; Cu(s) -0.02 -2.16 0.08; Cu(s) 1.33 0.00 -0.08; Cu(s) -0.02 2.14 0.09"}}, "notes": ["In RPBE the top lies below the reactants or the products, so the barrier is only the rise to the higher of those."], "run_times": ["a search for a fragment's poses with the learned potential PET-MAD (85 atoms): 589 s on 16 vCPUs (AMD EPYC).", "a search for a step's saddles with the learned potential PET-MAD (85 atoms): 2,429 s on 16 vCPUs (Intel Xeon).", "rev-vdW-DF2 search for a saddle and its ends in our DFT code, with the learned potential PET-MAD choosing the steps, 2 runs (85 atoms): 1,077 to 1,615 s each on 16 vCPUs (AMD EPYC, Intel Xeon).", "rev-vdW-DF2 relaxation of a slab in our DFT code (64 atoms): 33 s on 16 vCPUs (AMD EPYC).", "rev-vdW-DF2 single point on a slab in our DFT code, with a search for lower electronic states, 3 runs (64 to 85 atoms): 22 to 750 s each on 16 vCPUs (AMD EPYC, Intel Xeon).", "r²SCAN+rVV10 single point on a slab in our DFT code, with a search for lower electronic states, 2 runs (64 to 85 atoms): 210 to 221 s each on 16 vCPUs (AMD EPYC).", "optB88-vdW single point on a slab in our DFT code, with a search for lower electronic states, 2 runs (64 to 85 atoms): 73 to 135 s each on 16 vCPUs (Intel Xeon).", "RPBE single point on a slab in our DFT code, with a search for lower electronic states, 2 runs (64 to 85 atoms): 50 to 105 s each on 16 vCPUs (AMD EPYC).", "searches for saddles and their ends with a learned potential, and not DFT (85 atoms): 17 s on one shared H100.", "rev-vdW-DF2 force constants of an adsorbate by finite differences in our DFT code, 4 runs (85 atoms): 434 to 501 s each on 16 vCPUs (AMD EPYC)."]}